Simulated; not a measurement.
{"subject": "a clean grain boundary", "material": "Mo (bcc)", "boundary": "Σ33 (118)[1-10] symmetric tilt boundary", "method": "Plane-wave PAW DFT in our DFT code, at 0 K, without vibrations or spin–orbit coupling. The cell is a periodic bicrystal of 64 atoms, with two equivalent boundaries about 13 Å apart. r²SCAN relaxed its atoms (to 0.01 eV/Å, from a shaken start in place of the program's test for saddles) and its third vector, with the other two held at r²SCAN's bulk lattice. The boundary's energy is the bicrystal's excess over the perfect crystal, on the same k-points in the plane. The work of separation is the energy to part one boundary into two faces in the same repeat, so it has no plastic work and no larger reconstruction. The faces are as the cut leaves them, and may keep part of the boundary. r²SCAN relaxed the faces on a coarser mesh, and their energy is on the bicrystal's. The values in PBEsol and RPBE are single points on r²SCAN's structures, scaled evenly to each method's own bulk volume. The bicrystal's mesh has 80 k-points, a Gaussian smearing of 0.15 eV is extrapolated to none, and the smooth cutoff's middle is 450 eV in r²SCAN, 450 eV in PBEsol and 450 eV in RPBE. The search for lower electronic states was on for these energies.", "search": "Potentials only proposed the structures. 1,248 trials, many with annealing, varied the grains' slide and the boundary's number of atoms, in repeats of up to 2 coincidence cells. Most ran on the learned potential NEP89, and the learned potential PET-MAD ranked the best. The first two searches, which were independent, ended on the same energy. r²SCAN relaxed 5 candidates, and this is the lowest that ended soundly, or the simplest within 0.003 J/m² plus 0.7% of it. The cut is the weakest that the potential found among 53 flat and wavy ones, with the two weakest compared in r²SCAN.", "lab_check": "This sort missed its lab check, of clean boundaries in metals. The median of three of our higher-energy boundaries stood for a polycrystal. The energies were measured hot, and ours are at 0 K. Works of separation are unchecked.", "our_tests": "These are of samples from all our crystals. Of 62 boundaries searched again, about three times as long and from other seeds, 4 fell by 3 to 5% in energy and no other by over 1%. In 30, grains 1.7 times as thick changed the energy by 1.3% on average (at most 6.5%), and the excess volume by 0.03 Å (10% of its mean). Relaxing 13 again, with no symmetry and the program's own tolerances and test for saddles, left 12 within 0.5%, while one grain of the other transformed. On six, VASP's r²SCAN was within 3% of our DFT code's in the work of separation, and in the energy within 4%, or 0.003 J/m² for a twin of 0.02.", "geometry": {"relation": "The upper grain is the lower one turned by 180° about the boundary's normal.", "disorientation_deg": 20.1, "lower_grain's_directions": {"x": "[1-10]", "y": "[44-1]"}, "r²SCAN_lattice_constants_A": [3.151, 3.151, 3.151], "in_series": ["symmetric tilt about [1-10], at 20.1° (the tilt angle, which is 0° on (001))"]}, "boundary_energy_J_m2": {"r²SCAN": 1.986, "PBEsol": 1.928, "RPBE": 1.783}, "work_of_separation_J_m2": {"r²SCAN": 4.89, "PBEsol": 5.2, "RPBE": 4.2}, "agreement": "The methods agree on the sign of the boundary's energy, and span 10% of r²SCAN's value. The methods agree on the sign of the work of separation, and span 20% of r²SCAN's value.", "r²SCAN_form": {"about": "A bond joins atoms within 3.8 Å. An atom is disturbed if its nearest shells, of twelve or more atoms, lie, as a root mean square, over a tenth of the shortest bond from their places in either grain. A hole's radius is the distance from its middle to the nearest nucleus. Counts are for one boundary.", "excess_volume_A3_per_A2": 0.12, "repeat_in_coincidence_cells": 1, "repeat's_area_A2": 40.3, "the_boundary's_plane_is": "a glide plane", "disturbed_atoms_per_nm2": 29.8, "net_bonds_missing_per_nm2": 5.0, "bonds_cut_in_separation_per_nm2": 69.4, "shortest_distances_A": {"bicrystal": {"Mo–Mo": 2.43}, "bulk": {"Mo–Mo": 2.73}}, "roomiest_hole's_radius_A": {"bicrystal": 2.03, "bulk": 1.76}}, "r²SCAN_sites": {"about": "The 10 most disturbed of the boundary's unlike sites, and then the bulk's.", "columns": ["element", "height_over_the_boundary_A", "in_each_repeat", "bonds", "shortest_bond_A", "mean_bond_A", "voronoi_volume_A3", "bader_charge_e"], "rows": [["Mo", 0.39, 2, 12, 2.43, 2.83, 15.3, -0.15], ["Mo", 0.5, 2, 14, 2.55, 2.98, 16.9, 0.08], ["Mo", 1.12, 2, 13, 2.43, 2.91, 15.7, -0.07], ["Mo", 1.37, 2, 15, 2.55, 3.03, 16.6, 0.05], ["Mo", 1.86, 2, 14, 2.46, 2.94, 15.9, -0.01], ["Mo", 2.19, 2, 14, 2.58, 2.95, 16.0, 0.01], ["Mo", 2.6, 2, 14, 2.51, 2.92, 15.7, 0.02], ["Mo", 2.96, 2, 14, 2.64, 2.93, 15.8, -0.01], ["Mo", 3.38, 2, 14, 2.6, 2.91, 15.6, 0.02], ["Mo", 3.74, 2, 14, 2.66, 2.92, 15.7, 0.0], ["Mo", "bulk", null, 14, 2.73, 2.91, 15.6, 0.0]]}, "r²SCAN_other_forms": [{"repeat_in_coincidence_cells": 2, "boundary_energy_J_m2": 2.01, "excess_volume_A3_per_A2": 0.2}, {"repeat_in_coincidence_cells": 1, "boundary_energy_J_m2": 2.028, "excess_volume_A3_per_A2": 0.26}], "r²SCAN_structure": {"about": "The relaxed bicrystal, in Cartesian Å. One boundary lies at z = 12.55, and the other at about 0.", "cell": [[4.456, 0.0, 0.0], [2.228, 9.05, 0.0], [0.0, 0.0, 25.069]], "atoms": ["Mo 4.36 4.49 0.41", "Mo 2.08 6.52 0.52", "Mo 3.59 8.85 1.14", "Mo 3.69 1.95 1.39", "Mo 1.84 4.14 1.88", "Mo 4.02 6.36 2.21", "Mo 6.04 8.54 2.62", "Mo 1.60 1.71 2.98", "Mo 3.93 3.90 3.40", "Mo 1.71 6.10 3.76", "Mo 3.88 8.29 4.18", "Mo 3.88 1.44 4.53", "Mo 1.68 3.63 4.95", "Mo 3.91 5.83 5.30", "Mo 6.12 8.02 5.72", "Mo 1.66 1.17 6.08", "Mo 3.91 3.35 6.50", "Mo 1.68 5.55 6.86", "Mo 3.89 7.74 7.27", "Mo 3.89 0.89 7.63", "Mo 1.69 3.08 8.04", "Mo 3.92 5.28 8.40", "Mo 6.09 7.47 8.82", "Mo 1.63 0.62 9.17", "Mo 3.97 2.81 9.59", "Mo 1.76 5.03 9.95", "Mo 3.77 7.20 10.37", "Mo 3.72 0.38 10.69", "Mo 1.89 2.57 11.19", "Mo 4.21 4.72 11.43", "Mo 5.70 7.05 12.06", "Mo 1.20 0.04 12.17", "Mo 2.32 4.56 12.94", "Mo 4.60 2.53 13.05", "Mo 3.09 0.20 13.68", "Mo 2.99 7.10 13.93", "Mo 4.84 4.91 14.41", "Mo 2.66 2.69 14.74", "Mo 0.65 0.51 15.16", "Mo 5.09 7.34 15.52", "Mo 2.75 5.15 15.94", "Mo 4.97 2.95 16.29", "Mo 2.80 0.76 16.71", "Mo 2.81 7.61 17.07", "Mo 5.00 5.42 17.48", "Mo 2.77 3.22 17.84", "Mo 0.57 1.03 18.25", "Mo 5.02 7.88 18.61", "Mo 2.77 5.70 19.03", "Mo 5.00 3.50 19.39", "Mo 2.80 1.31 19.81", "Mo 2.80 8.16 20.16", "Mo 4.99 5.97 20.58", "Mo 2.77 3.77 20.93", "Mo 0.60 1.58 21.35", "Mo 5.05 8.43 21.71", "Mo 2.71 6.24 22.12", "Mo 4.92 4.02 22.49", "Mo 2.91 1.85 22.90", "Mo 2.96 8.67 23.23", "Mo 4.80 6.47 23.72", "Mo 2.47 4.33 23.96", "Mo 0.98 2.00 24.60", "Mo 5.48 9.01 24.70"]}, "run_times": ["search for the boundary's low forms, on the learned potential NEP89 (in LAMMPS) and the learned potential PET-MAD, 2 runs: 252 to 328 s each on 16 vCPUs (AMD EPYC).", "r²SCAN relaxation of the bulk, in our DFT code (1 atoms): 12 s on 16 vCPUs (AMD EPYC).", "r²SCAN relaxation of one form of the boundary, with single points of it and of the perfect crystal, in our DFT code, 3 runs (64 to 66 atoms): 170 to 255 s each on 16 vCPUs (AMD EPYC).", "r²SCAN relaxation of one form of the boundary, with single points of it and of the perfect crystal, in our DFT code, 2 runs (130 to 132 atoms): 236 to 307 s each on 32 vCPUs (AMD EPYC).", "r²SCAN single points of the bicrystal and the perfect crystal, in our DFT code, 2 runs (64 to 66 atoms): 566 to 868 s each on 16 vCPUs (AMD EPYC).", "search for the weakest cut, on the learned potential PET-MAD (64 atoms): 35 s on 16 vCPUs (AMD EPYC).", "r²SCAN relaxation and single point of the cleaved cell, in our DFT code, 2 runs (64 atoms): 1,742 to 1,985 s each on 16 vCPUs (AMD EPYC).", "PBEsol relaxation of the bulk, in our DFT code (1 atoms): 13 s on 16 vCPUs (AMD EPYC).", "PBEsol single points of the bicrystal and the perfect crystal, in our DFT code (64 atoms): 336 s on 16 vCPUs (AMD EPYC).", "PBEsol single point of the cleaved cell, in our DFT code (64 atoms): 515 s on 16 vCPUs (AMD EPYC).", "RPBE relaxation of the bulk, in our DFT code (1 atoms): 13 s on 16 vCPUs (AMD EPYC).", "RPBE single points of the bicrystal and the perfect crystal, in our DFT code (64 atoms): 439 s on 16 vCPUs (AMD EPYC).", "RPBE single point of the cleaved cell, in our DFT code (64 atoms): 565 s on 16 vCPUs (AMD EPYC).", "r²SCAN single points of the bicrystal and the perfect crystal, in our DFT code (132 atoms): 622 s on 32 vCPUs (AMD EPYC)."]}